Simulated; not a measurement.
{"material": "amorphous Hf₀.₆Ta₀.₄O₂.₂ on InP", "family": "amorphous insulators on silicon, germanium and other cubic channels", "design": {"channel": "InP", "host": "Hf", "guest": "Ta", "share": 0.4, "nitrogen": 0}, "what": "band alignment of amorphous Hf₀.₆Ta₀.₄O₂.₂ and InP(001), as the mean of 10 stacks", "method": "A stack is periodic, with two abrupt interfaces on InP(001), and has no native oxide, interlayer, hydrogen or fixed charge. Both of the channel's faces end in In. The insulator has just enough extra anions to take the electrons of the faces' cut bonds. The insulator was melted and quenched between the faces by the learned potential PET-MAD, with every mass set to 25 u, under restraints that keep the channel whole, its back bonds free of anions, the anions apart and the film unpolarised. Then r²SCAN relaxed it for up to about eight steps at one k-point, with the channel's inner planes held, and lined up the two sides by the potentials at their atoms. The insulator's edges are medians over 6 cells of the glass alone, which PET-MAD quenched and r²SCAN relaxed. They are from PBE0 with 1/ε∞ of exact exchange, in one snapshot of PET-MAD's zero-point and 300 K vibrations. The channel's edges are HSE06's at r²SCAN's lattice, with the valence edge raised as spin–orbit coupling raises r²SCAN's. The code is our DFT code, but for the channel's lattice and spin–orbit shift and the glass's ε∞, which are VASP's. The optical permittivity is from r²SCAN in VASP.", "check_against_measurements": {"summary": "This method failed its check, against internal photoemission from one group on 12 channels and photoemission from seven groups on silicon. Between channels, a change in the insulator's conduction edge over the channel's valence edge was 0.68 eV off (root mean square), where 0.5 was allowed and predicting no change gives 0.70. A change of insulator was 0.69 eV off for electrons, against 0.64, and 0.87 for holes, against 0.92. Without silica, both were about twice as far off as predicting no change. Against internal photoemission, the conduction edges of insulators other than silica lay 0.5 eV too low on silicon, on average, and 0.5 eV too high on germanium. Barriers for holes were 0.7 eV too high on average, and Al₂O₃'s and HfO₂'s on silicon 0.9 to 2.3 eV too high. Nine of the alloy channels weren't compared, SiGe among them. The channel's gap, which the barrier for electrons subtracts, is unchecked, as are the density, the permittivity and the bonds.", "properties": {}}, "caveats": ["The potential feels no long-range field, and it sets where the ions near the interface end up, and so the interface's dipole. Melting eight pairs again in r²SCAN moved their mean barriers by up to 0.7 eV, and the standard errors leave that out.", "A stack has a gap if r²SCAN gives it over 0.3 eV at its one k-point. The others are averaged in, and the mean is unsound if they are the majority.", "By our own rule, a cell is partly crystallised if its cations' strongest Bragg peak is over half a perfect crystal's. Glassy ones have 0.15 to 0.4 of it, and some lie between.", "The hybrid's gaps of these glasses can miss those of real films by about 2 eV either way. Silica's is 9.9 eV against a measured 8.9 (Afanas'ev and Stesmans, 2000)."], "percent_of_stacks_with_a_gap": 100.0, "channel_gap_ev": 1.329, "values": {"electron_barrier_ev": 2.285, "hole_barrier_ev": 2.296, "insulator_gap_ev": 5.91, "density_g_cm3": 7.97, "optical_permittivity": 3.97}, "standard_errors_of_sampling": {"electron_barrier_ev": 0.086, "hole_barrier_ev": 0.092, "insulator_gap_ev": 0.08, "density_g_cm3": 0.115, "optical_permittivity": 0.046}, "standard_deviation_between_stacks_ev": 0.213, "with_the_glass_edges_from": {"r2scan": {"electron_barrier_ev": 1.555, "hole_barrier_ev": 1.297}, "hse06": {"electron_barrier_ev": 1.924, "hole_barrier_ev": 1.973}, "dielectric_dependent_pbe0_at_rest": {"electron_barrier_ev": 2.293, "hole_barrier_ev": 2.406}}, "partly_crystallised_but_counted_with_the_rest": {"stacks": "0 of 10", "cells_of_the_glass": "0 of 6"}, "definitions": "The barrier for holes is the channel's valence edge less the insulator's, and that for electrons is the insulator's conduction edge less the channel's. By our own rule, the glass's valence edge passes over one filled level for every 20 anions, which in oxides usually puts it 0.2 to 0.7 eV under the highest, and with nitrogen can put it further. Its conduction edge passes over up to as many empty levels that are spread over fewer than ten atoms.", "run_times": ["r²SCAN and HSE06 on the channel's crystal in our DFT code (8 atoms): 28 s on 16 vCPUs (AMD EPYC).", "melt, quench and vibrations of the glass with PET-MAD, 6 runs (96 atoms): 2,324 to 2,488 s each on 4 vCPUs (AMD EPYC).", "r²SCAN relaxation of the glass in our DFT code, 6 runs (96 atoms): 133 to 468 s each on 16 vCPUs (AMD EPYC, Intel Xeon).", "levels of the glass in our DFT code, once with HSE06 and twice with dielectric-dependent PBE0, 6 runs (96 atoms): 323 to 641 s each on 16 vCPUs (AMD EPYC, Intel Xeon).", "melt and quench of the insulator on the channel with PET-MAD, 10 runs (244 atoms): 1,042 to 1,376 s each on 16 vCPUs (AMD EPYC).", "r²SCAN relaxation of the stack in our DFT code, 10 runs (244 atoms): 355 to 905 s each on 16 vCPUs (AMD EPYC, Intel Xeon)."]}